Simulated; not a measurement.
{"formula": "NiCu", "space_group": "Pmmn", "property": "orbital make-up of the electronic states", "method": {"name": "r²SCAN, with Löwdin's projections of the states", "program": "our DFT code", "known_error": "In our tests on 61 crystals, our DFT code and VASP agreed within 0.05 eV on a centre and 1 point on a share nine times in ten, but another choice of orbitals often changes a share by 10 to 60% of itself, and typically moves a centre by 0.1 eV, or by 0.3 for an early metal's d and 0.7 for a metal's p."}, "notes": ["Our DFT code projects the states on free atoms' orbitals, made orthogonal by Löwdin's method, and our own script averages over energy, so counts and shares are approximate.", "A shell's centre is the mean energy of the middle 80% of its filled states, over all its element's atoms, and its marks are the means around their 10% and 90% points. Its count includes its share of the bonds, so a formally empty shell has one too.", "Energies are from the Fermi level, and states are counted down to −12 eV. A shell may have gaps between its marks, so its centre is a mean and needn't be a level. Weight in a distant band can pull a mark far out, and the centre too.", "Densities of states are of both spins, and are converged to about 5%, except beside narrow peaks and in dips. Those at the Fermi level are averaged over about 0.1 eV, so beside a steep edge they take in its tail.", "The rest of the states lies in shells that aren't named, such as most elements' outer s, or in no orbital, as between the atoms. Most metals' empty p shells aren't projected on, so their neighbours' counts and shares take in part of that weight.", "The remaining notes are on the crystal's structure and ground state.", "r²SCAN can give a metal moments that are too large, or that the real one lacks, and can choose the wrong order."], "caution": "The crystal's structure or ground state is in some doubt; see the notes after the results.", "values": {"filled_shells": {"Ni 3d": {"electrons_per_atom": 8.9, "centre_eV": -1.93, "lower_mark_eV": -4.0, "upper_mark_eV": -0.5}, "Cu 3d": {"electrons_per_atom": 9.8, "centre_eV": -3.02, "lower_mark_eV": -4.6, "upper_mark_eV": -1.4}}, "states_at_the_fermi_level_per_eV_per_atom": 1.09, "mean_states_per_eV_per_atom_in_ranges_from_the_fermi_level": {"−1.5 to 0 eV": 1.67, "−0.3 to 0 eV": 0.95, "0 to 0.3 eV": 0.81, "0 to 1.5 eV": 0.43}, "shares_at_the_fermi_level_percent": {"Ni 3d": 81, "Cu 3d": 9, "the rest": 10}, "states_at_the_fermi_level_per_eV_per_atom_of_its_element": {"Ni 3d": 1.76, "Cu 3d": 0.19}}, "structure": {"origin_choice": 2, "cell": {"a": 2.492, "b": 3.501, "c": 5.01}, "sites": [["Ni", "2a", 0.25, 0.25, 0.1173], ["Cu", "2a", 0.25, 0.25, 0.6258]], "relaxed_in": "r²SCAN", "starting_structure": "a calculated one from the Alexandria database"}, "ground_state": {"method": "r²SCAN", "program": "our DFT code", "energy_above_hull_meV_per_atom": 49, "magnetic_order": "antiferromagnetic", "kind_of_order_is_decided_in_this_method": false}, "notes_on_the_results": {"notes": ["Within 1.5 eV of the Fermi level the density of states, per eV and atom and averaged over about 0.1 eV, is highest (2.65) at −0.85 eV. Within 1.5 eV of the Fermi level it is lowest (0.27) at the upper end of that range.", "The remaining notes are on the crystal's structure and ground state.", "Another structure of this formula, one from the Materials Project in space group R-3m, lies 10 meV per atom below the crystal.", "The magnetic order is undecided, since the lowest states are too close to rank with confidence."]}, "run_times": {"this_property": ["Our DFT code, r²SCAN single point with density of states (8 atoms, 560 k-points, 3,458-point k-mesh for the density of states, spin-polarised): 48 s on 16 vCPUs (AMD EPYC)."]}}